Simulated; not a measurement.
{"formula": "Cr3Sn2Se8", "space_group": "C2/m", "property": "band gap", "method": {"name": "HSE06, without phonons or spin–orbit coupling", "program": "dft", "known_error": "In our tests HSE06 left no gap in two magnets that are measured to have one of about 1 eV or more."}, "notes": ["The calculation keeps the crystal's symmetry, so it could miss a gap that needs orbitals or charges to order, or atoms to pair.", "The remaining notes are on the crystal's structure and ground state.", "Without a U, r²SCAN can turn an insulating sulfide or selenide with moments into a metal, as r²SCAN did GaV₄S₈ in our tests, though most such metals had no gap in HSE06 either.", "r²SCAN can give a metal moments that are too large, or that the real one lacks, and can choose the wrong order."], "caution": "The crystal's structure or ground state is in some doubt; see the notes after the results.", "structure": {"cell": {"a": 13.28, "b": 7.543, "c": 6.471, "beta": 108.34}, "sites": [["Cr", "2a", 0, 0, 0], ["Cr", "4h", 0, 0.2502, 0.5], ["Sn", "4i", 0.2449, 0, 0.4757], ["Se", "4i", 0.1101, 0, 0.7333], ["Se", "4i", 0.3877, 0, 0.2732], ["Se", "8j", 0.1123, 0.2461, 0.2453]], "relaxed_in": "r²SCAN", "starting_structure": "a calculated one from the Alexandria database"}, "values": {"band_gap_eV": 0.0}, "ground_state": {"method": "r²SCAN", "program": "dft", "energy_above_hull_meV_per_atom": 37, "band_gap_eV": 0.0, "band_gap_with_spin_orbit_eV": 0.0, "magnetic_order": "antiferromagnetic"}, "notes_on_the_results": {"notes": ["The valence and conduction bands overlap, by at least 0.20 eV.", "The remaining notes are on the crystal's structure and ground state.", "In its magnetic order, a distortion shifts atoms by up to 0.05 Å, which is averaged out in the structure that is given."]}, "run_times": {"this_property": ["HSE06 single point with band energies, 2 runs (26 atoms, 24 k-points, bands at 9 k-points, spin-polarised): 3.8 to 4.0 min each on 32 vCPUs (AMD EPYC).", "PBEsol+U single point, 6 runs (26 atoms, 4 k-points, spin-polarised): 14 to 19 s each on 4 vCPUs (AMD EPYC), summing to 1.7 min.", "PBEsol+U search for the lowest filling of the orbitals (26 atoms, 4 k-points, spin-polarised, light settings): 15 s on 4 vCPUs (AMD EPYC).", "Together these used 4.3 vCPU-hours."]}}